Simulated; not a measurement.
{"formula": "CaRh2Al10", "space_group": "Cmcm", "property": "Bader charges", "method": {"name": "r²SCAN, with Bader's analysis of the density", "program": "our DFT code", "known_error": "In our tests on over 100 crystals, our DFT code's and VASP's mean charges of an element differed by 0.01 e in the median, and by about 0.3 e at most, in perchlorates, where our DFT code's match a calculation with all the electrons."}, "notes": ["Sites are numbered by element in the order of the structure's list, and are given only where an element's atoms differ by 0.05 e or more.", "A Bader charge is not an oxidation state: in a salt it's usually smaller, and in an alloy it also counts how the atoms share the space.", "Our own script averages the atoms' charges, and gives any maximum of the density on a bond between two like atoms of a non-metal or metalloid to those atoms.", "Electrons between the atoms, as in an electride, count as an atom's unless the density has a maximum there."], "structure": {"cell": {"a": 9.042, "b": 10.267, "c": 9.065}, "sites": [["Ca", "4c", 0, 0.1251, 0.25], ["Rh", "8d", 0.25, 0.25, 0], ["Al", "8e", 0.225, 0, 0], ["Al", "8f", 0, 0.1585, 0.6009], ["Al", "8f", 0, 0.3792, 0.0538], ["Al", "8g", 0.1476, 0.6268, 0.25], ["Al", "8g", 0.2267, 0.3653, 0.25]], "relaxed_in": "r²SCAN", "starting_structure": "a calculated one from the Alexandria database"}, "values": {"mean_charges_e": {"Ca": 1.31, "Rh": -4.59, "Al": 0.79}, "charges_of_unlike_sites_e": {"Al1": 1.05, "Al2": 0.72, "Al3": 0.74, "Al4": 0.61, "Al5": 0.81}, "mean_basin_volumes_Å3": {"Ca": 13.3, "Rh": 34.9, "Al": 12.7}}, "ground_state": {"method": "r²SCAN", "program": "our DFT code", "energy_above_hull_meV_per_atom": 0, "magnetic_order": "none"}, "run_times": {"this_property": ["Our DFT code, r²SCAN single point with Bader charges (26 atoms, 240 k-points): 60 s on 16 vCPUs (AMD EPYC)."]}}